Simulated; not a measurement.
{"formula": "RbNaSb2O4", "space_group": "C2", "property": "effective masses", "method": {"name": "r²SCAN without spin–orbit coupling or phonons, as the bare bands' conductivity masses, averaged over each edge's carriers at 300 K", "program": "The DFT code and BoltzTraP2 26.3.1", "known_error": "We have no test on bands as narrow as its holes', whose masses depend strongly on the functional, and whose real carriers often hop as small polarons, while in our tests the electrons' masses of 12 semiconductors were 8% off HSE06's."}, "notes": ["A carrier's mass is the harmonic mean over directions.", "The distance to the next band is the least at one k-point, among the states within 0.1 eV of the edge.", "Coordinates of k are in the reciprocal axes of the conventional cell.", "The remaining notes are on the crystal's structure and ground state.", "The gap in r²SCAN is typically 20 to 30% too narrow, by our tests."], "structure": {"cell": {"a": 7.524, "b": 9.846, "c": 5.51, "beta": 127.08}, "sites": [["Rb", "2a", 0, 0, 0], ["Na", "2b", 0, 0.2334, 0.5], ["Sb", "2a", 0, 0.5884, 0], ["Sb", "2b", 0, 0.759, 0.5], ["O", "4c", 0.1995, 0.6394, 0.4759], ["O", "4c", 0.1994, 0.713, 0.984]], "relaxed_in": "r²SCAN", "starting_structure": "a calculated one from the Open Quantum Materials Database"}, "values": {"electron_mass_mₑ": 0.74, "electron_masses_by_direction_mₑ": {"along b": 0.65, "at 3° from c": 0.68, "at 3° from the normal to the bc plane": 0.97}, "electron_density_of_states_mass_mₑ": 1.1, "effective_density_of_conduction_states_at_300_K_per_cm3": 3.1e+19, "conduction_bottom_at": "near k = (0.21, 1, 0.04)", "distance_to_the_next_conduction_band_eV": 1.33, "hole_mass_mₑ": 3.2, "hole_masses_by_direction_mₑ": {"at 13° from c": 1.5, "at 13° from the normal to the bc plane": 7.2, "along b": 7.7}, "hole_density_of_states_mass_mₑ": 6.1, "effective_density_of_valence_states_at_300_K_per_cm3": 3.8e+20, "valence_top_at": "near k = (0, 0.33, 0)", "distance_to_the_next_valence_band_eV": 1.06}, "ground_state": {"method": "r²SCAN", "program": "dft", "energy_above_hull_meV_per_atom": 29, "magnetic_order": "none"}, "run_times": {"this_property": ["r²SCAN single point with band energies, 2 runs (8 atoms, 60 k-points): 10 s (bands at 1 k-point) and 34 s (bands at 109 k-points) on 4 vCPUs (Intel Xeon).", "r²SCAN single point with band energies, 4 runs (8 atoms, 60 k-points): from 8 s (bands at 252 k-points) to 18 s (bands at 289 k-points) on 16 vCPUs, summing to 47 s.", "BoltzTraP2, band interpolation and Boltzmann transport (8 atoms, 2 bands, 610 irreducible k-points): 9 s on 4 vCPUs (AMD EPYC).", "Together these used 16 vCPU-minutes."]}}